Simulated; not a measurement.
{"formula": "CrFeNi2", "space_group": "I-4m2", "property": "orbital make-up of the electronic states", "method": {"name": "r²SCAN, with Löwdin's projections of the states", "program": "our DFT code", "known_error": "In our tests on 61 crystals, our DFT code and VASP agreed within 0.05 eV on a centre and 1 point on a share nine times in ten, but another choice of orbitals often changes a share by 10 to 60% of itself, and typically moves a centre by 0.1 eV, or by 0.3 for an early metal's d and 0.7 for a metal's p."}, "notes": ["Our DFT code projects the states on free atoms' orbitals, made orthogonal by Löwdin's method, and our own script averages over energy, so counts and shares are approximate.", "A shell's centre is the mean energy of the middle 80% of its filled states, over all its element's atoms, and its marks are the means around their 10% and 90% points. Its count includes its share of the bonds, so a formally empty shell has one too.", "Energies are from the Fermi level, and states are counted down to −12 eV, or −17 for Cr 3d. A shell may have gaps between its marks, so its centre is a mean and needn't be a level. Weight in a distant band can pull a mark far out, and the centre too.", "Densities of states are of both spins, and are converged to about 5%, except beside narrow peaks and in dips. Those at the Fermi level are averaged over about 0.1 eV, so beside a steep edge they take in its tail.", "The rest of the states lies in shells that aren't named, such as most elements' outer s, or in no orbital, as between the atoms. Most metals' empty p shells aren't projected on, so their neighbours' counts and shares take in part of that weight.", "The remaining notes are on the crystal's structure and ground state.", "r²SCAN puts the magnetic metals Cr, Fe and Co too low in energy beside many of their compounds, so one that has been made can seem unstable, most of all where that element is among its competing phases.", "r²SCAN can give a metal moments that are too large, or that the real one lacks, and can choose the wrong order."], "values": {"filled_shells": {"Cr 3d": {"electrons_per_atom": 5.1, "centre_eV": -2.49, "lower_mark_eV": -4.6, "upper_mark_eV": -0.6}, "Fe 3d": {"electrons_per_atom": 6.6, "centre_eV": -3.45, "lower_mark_eV": -4.9, "upper_mark_eV": -1.1}, "Ni 3d": {"electrons_per_atom": 8.8, "centre_eV": -2.14, "lower_mark_eV": -4.0, "upper_mark_eV": -0.7}}, "states_at_the_fermi_level_per_eV_per_atom": 0.73, "mean_states_per_eV_per_atom_in_ranges_from_the_fermi_level": {"−1.5 to 0 eV": 1.41, "−0.3 to 0 eV": 0.97, "0 to 0.3 eV": 0.63, "0 to 1.5 eV": 0.97}, "shares_at_the_fermi_level_percent": {"Ni 3d": 51, "Cr 3d": 25, "Fe 3d": 12, "the rest": 12}, "states_at_the_fermi_level_per_eV_per_atom_of_its_element": {"Cr 3d": 0.72, "Fe 3d": 0.35, "Ni 3d": 0.74}}, "structure": {"cell": {"a": 3.562, "c": 7.207}, "sites": [["Cr", "2a", 0, 0, 0], ["Fe", "2c", 0, 0.5, 0.25], ["Ni", "2b", 0, 0, 0.5], ["Ni", "2d", 0, 0.5, 0.75]], "relaxed_in": "r²SCAN", "starting_structure": "a calculated one from the Alexandria database"}, "ground_state": {"method": "r²SCAN", "program": "our DFT code", "energy_above_hull_meV_per_atom": 103, "magnetic_order": "ferrimagnetic"}, "notes_on_the_results": {"notes": ["Within 1.5 eV of the Fermi level the density of states, per eV and atom and averaged over about 0.1 eV, is highest (2.14) at −1.05 eV. Within 1.5 eV of the Fermi level it is lowest (0.62) at +0.25 eV."]}, "run_times": {"this_property": ["Our DFT code, r²SCAN single point with density of states (4 atoms, 11×11×11 k-mesh, 21×21×21 k-mesh for the density of states, spin-polarised): 39 s on 16 vCPUs (AMD EPYC)."]}}